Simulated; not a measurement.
{"material": "amorphous Sb₂₂Ge₂₀Se₄₃S₁₅", "family": "selector and phase-change alloys", "design": {"base": "Se", "second": "Ge", "second_percent": 20, "third": "S", "third_percent": 15, "fourth": "Sb", "fourth_percent": 22}, "nominal_atomic_percent": {"Ge": 20.0, "S": 15.0, "Sb": 22.0, "Se": 43.0}, "method": "One cell of this glass, which learned potentials quenched from the melt and DFT then relaxed. One cell's values scatter about the glass's. The melts were cooled under a load, which was chosen to bring six trial glasses near their measured densities. So fast a quench leaves more disorder than a real glass has, and the composition may really crystallise or unmix. VASP then calculated the cells in r²SCAN+rVV10 at one k-point, without spin. A cell counts as relaxed if no force is over 0.15 eV/Å. A learned potential proposes how the ions follow a strain or a field, and directions in which it slides are pinned. That can leave one cell's modulus a fifth too high. The moduli are Voigt's averages, an upper bound. Neighbours are counted within 0.4 Å of the sum of their covalent radii but not across four-membered rings, and their means are over the atoms. The mean bond length averages each kind of bond's median. The formation energy is from the elements' crystals and molecules, whose runs had their own cutoff and k-meshes, with no correction. The electrons' responses are plain r²SCAN's. The spectrum is of independent electrons on a finer mesh, with the empty bands raised by HSE06's shift. Tauc's line is fitted where α is 100,000 to 400,000 per cm. The index is at 1550 nm, from that spectrum alone. The index leaves out the defects' absorption, below the Tauc gap or under 0.25 eV in r²SCAN. A nearly gapless cell's index can be a fifth from the others'.", "check_against_measurements": {"summary": "Against measurements on chalcogenide films and glasses, this method's mean error, and its root-mean-square error in a change, were: density 3% low and 4% (32 cases, and 1 with no value); Young's modulus 14% low and 20% (32 cases); index 7% high and 11% (18 cases); dielectric constant κ 4% high and 24% (8 cases, and 2 with no value); Tauc gap 22% low and 29% (27 cases). Over amorphous materials of all sorts, they were 1% high and 2% for 50 bond lengths, and 1% high and 13% for 53 coordination numbers. Between like materials the Tauc gap did no better than predicting no change. There were too few cases to judge dielectric constant κ. No formation energy or thermal conductivity was compared.", "properties": {"density": {"bar": "met", "least_change_taken_as_resolved": "10%"}, "Young's modulus": {"bar": "missed, with an error in a change of 20%, against a bar of 13% and 44% for predicting no change", "least_change_taken_as_resolved": "22%"}, "refractive index": {"bar": "missed, with an error in a change of 11%, against a bar of 3.5% and 22% for predicting no change", "least_change_taken_as_resolved": "13%"}, "mean bond length": {"bar": "missed, with an error in a change of 2.7% among films, against a bar of 2% and 22% for predicting no change", "least_change_taken_as_resolved": "4%"}, "mean coordination number": {"bar": "missed, with an error in a change of 13% (15% among films), against a bar of 10% and 69% for predicting no change", "least_change_taken_as_resolved": "17%"}}, "failed": {"Tauc gap, between like materials": "an error in a change of 29%, against a bar of 9% and 24% for predicting no change"}}, "atoms_in_the_cell": {"Ge": 20, "S": 15, "Sb": 22, "Se": 43}, "density_g_per_cm3": 4.568, "youngs_modulus_gpa": 18.101, "mean_coordination": 2.7, "mean_bond_length_angstrom": 2.502, "formation_energy_ev_per_atom": -0.179, "static_dielectric_constant": 15.849, "refractive_index": 3.042, "tauc_gap_ev": 1.288, "bulk_modulus_gpa": 15.17, "shear_modulus_gpa": 6.956, "electronic_dielectric_constant": 9.097, "hse06_gap_between_levels_at_gamma_ev": 0.92, "failures": [], "structure_from_the_learned_potential": {"cubic_cell_side_angstrom": 14.286, "positions_angstrom": {"Ge": [[4.369, 8.937, 8.899], [4.761, 1.511, 5.659], [11.097, 8.792, 10.425], [0.207, 5.391, 13.792], [0.541, 11.295, 2.754], [9.717, 9.988, 12.857], [12.579, 13.542, 11.535], [11.377, 4.109, 1.551], [4.811, 12.756, 12.325], [0.257, 4.182, 3.645], [5.284, 4.939, 10.353], [11.103, 3.819, 5.059], [1.419, 0.962, 10.774], [8.361, 9.563, 1.693], [2.916, 9.758, 11.446], [3.736, 5.592, 2.646], [2.345, 3.952, 6.757], [5.874, 2.848, 13.104], [12.514, 7.658, 7.323], [4.086, 4.41, 14.091]], "S": [[10.058, 1.675, 8.513], [8.059, 10.95, 5.368], [13.151, 5.802, 11.914], [6.006, 10.163, 8.094], [9.363, 10.199, 10.66], [12.622, 5.289, 4.562], [4.989, 6.2, 0.896], [6.954, 12.113, 12.297], [13.642, 10.889, 0.875], [10.508, 9.769, 2.296], [3.404, 11.197, 13.091], [4.516, 2.709, 11.09], [0.158, 13.461, 3.226], [1.262, 4.318, 8.795], [11.65, 1.664, 5.302]], "Sb": [[13.616, 2.694, 13.625], [9.707, 14.03, 10.025], [9.368, 0.571, 5.693], [12.523, 1.735, 8.04], [11.204, 12.595, 5.904], [11.475, 11.969, 1.678], [6.278, 9.295, 5.779], [4.621, 12.621, 4.294], [1.553, 6.749, 8.902], [9.42, 10.904, 7.418], [8.677, 3.607, 10.63], [1.915, 7.474, 14.03], [6.477, 3.351, 4.687], [9.307, 6.993, 4.81], [7.232, 13.189, 0.211], [11.826, 5.373, 8.606], [11.029, 6.134, 13.091], [0.988, 13.396, 13.971], [1.291, 14.045, 5.429], [8.543, 1.611, 1.656], [5.739, 1.217, 9.501], [2.497, 9.202, 4.46]], "Se": [[13.125, 2.563, 2.102], [4.137, 13.472, 10.205], [12.789, 14.233, 14.014], [7.959, 12.9, 8.601], [11.989, 6.362, 1.277], [5.057, 5.501, 4.609], [1.831, 1.592, 13.254], [8.129, 8.577, 13.819], [7.413, 7.955, 3.09], [9.179, 13.964, 3.182], [3.425, 1.742, 7.617], [7.875, 1.178, 11.448], [2.797, 3.622, 1.704], [10.633, 3.408, 13.705], [3.249, 0.674, 3.87], [10.014, 6.718, 9.911], [6.979, 3.979, 8.716], [2.909, 11.847, 6.023], [1.864, 6.952, 3.125], [2.475, 5.37, 12.46], [3.871, 6.977, 7.649], [4.758, 14.156, 14.243], [12.837, 9.391, 8.998], [10.058, 12.178, 13.733], [0.472, 7.339, 6.579], [6.714, 11.278, 1.891], [7.614, 7.282, 6.718], [0.757, 12.825, 11.411], [6.127, 2.256, 2.332], [14.243, 9.804, 4.468], [4.846, 8.422, 11.17], [2.48, 10.377, 9.207], [7.095, 4.989, 12.254], [9.532, 3.848, 3.117], [13.119, 1.623, 10.794], [2.79, 10.722, 2.283], [11.877, 8.952, 12.724], [6.154, 13.914, 6.0], [12.764, 13.431, 7.899], [0.525, 2.58, 5.595], [9.894, 4.692, 6.902], [0.878, 8.8, 12.09], [11.113, 8.777, 5.704]]}}, "structure_relaxed_by_dft": {"cubic_cell_side_angstrom": 14.279, "positions_angstrom": {"Ge": [[4.464, 9.099, 8.949], [4.638, 1.533, 5.711], [11.071, 8.587, 10.336], [0.313, 5.325, 0.021], [0.56, 11.189, 2.742], [9.69, 9.715, 12.87], [12.509, 13.602, 11.59], [11.342, 3.833, 1.564], [4.893, 12.677, 12.127], [0.159, 4.293, 3.515], [5.019, 4.998, 10.399], [10.955, 4.12, 4.92], [1.754, 0.683, 10.728], [8.089, 9.653, 1.739], [2.838, 9.755, 11.505], [3.882, 5.511, 2.787], [2.363, 4.13, 6.681], [5.894, 2.744, 13.064], [12.635, 7.537, 7.329], [4.102, 4.198, 14.251]], "S": [[10.024, 2.185, 8.468], [8.103, 11.161, 5.292], [13.385, 5.383, 12.196], [6.01, 10.429, 8.174], [9.336, 9.977, 10.667], [12.617, 5.481, 4.543], [5.121, 5.97, 0.989], [6.821, 11.824, 11.746], [13.593, 10.682, 0.935], [10.28, 9.527, 2.348], [3.372, 11.297, 13.07], [4.396, 2.681, 11.143], [0.112, 13.357, 3.154], [1.29, 4.481, 8.76], [11.67, 2.015, 5.433]], "Sb": [[13.521, 2.481, 13.359], [10.105, 0.023, 9.754], [9.426, 0.702, 5.595], [12.436, 2.468, 7.873], [11.318, 12.768, 5.963], [11.396, 11.635, 1.765], [6.262, 9.58, 5.716], [4.63, 12.599, 4.396], [1.66, 6.917, 8.936], [9.469, 11.016, 7.331], [8.491, 3.768, 10.577], [2.043, 7.462, 14.127], [6.51, 3.193, 4.753], [9.183, 7.048, 4.963], [7.579, 13.285, 13.984], [12.479, 5.432, 8.955], [11.096, 5.784, 12.973], [1.02, 13.196, 13.872], [1.141, 13.925, 5.392], [8.269, 1.404, 1.475], [5.683, 1.376, 9.433], [2.586, 9.152, 4.516]], "Se": [[13.116, 2.484, 2.282], [3.954, 13.558, 10.126], [12.801, 14.229, 14.085], [8.268, 13.135, 8.445], [11.792, 6.152, 1.195], [5.242, 5.455, 4.725], [1.981, 1.273, 13.211], [7.975, 8.531, 13.894], [6.861, 8.259, 3.119], [9.402, 14.06, 3.151], [3.309, 1.89, 7.647], [7.819, 1.307, 11.259], [2.843, 3.536, 1.955], [10.746, 2.954, 13.708], [3.168, 0.571, 3.924], [10.13, 6.563, 9.603], [6.712, 4.061, 8.67], [2.781, 11.906, 6.062], [1.992, 6.9, 3.225], [2.447, 5.216, 12.708], [4.003, 7.118, 7.693], [5.101, 14.234, 13.948], [12.84, 9.338, 9.008], [10.405, 11.863, 13.618], [0.643, 7.403, 6.581], [6.887, 11.685, 1.675], [7.597, 7.711, 6.882], [0.618, 12.665, 11.335], [5.982, 1.896, 2.535], [0.048, 9.738, 4.515], [4.795, 8.443, 11.233], [2.424, 10.345, 9.243], [6.846, 5.112, 12.218], [9.484, 3.835, 3.065], [13.008, 1.7, 10.87], [2.823, 10.679, 2.29], [11.792, 8.524, 12.694], [6.046, 13.948, 6.151], [12.312, 13.576, 8.206], [0.64, 2.71, 5.456], [9.461, 4.926, 6.535], [0.85, 8.769, 12.254], [11.221, 8.642, 5.757]]}}, "run_times": ["melt and quench on a learned NEP in LAMMPS, and an anneal on PET-MAD-S 1.6, 6 runs (100 atoms): 791 to 1,068 s each on 4 vCPUs (AMD EPYC, Intel Xeon).", "r²SCAN+rVV10 relaxation in VASP, 6 runs (100 atoms): 1,193 to 2,585 s each on 16 vCPUs (AMD EPYC, Intel Xeon).", "r²SCAN response to a field in VASP, 4 runs (100 atoms): 2,401 to 3,503 s each on 16 vCPUs (AMD EPYC, Intel Xeon).", "r²SCAN+rVV10 force constants in VASP, 4 runs (100 atoms): 684 to 1,154 s each on 16 vCPUs (AMD EPYC, Intel Xeon).", "r²SCAN+rVV10 elastic constants in VASP, 6 runs (100 atoms): 849 to 2,577 s each on 16 vCPUs (AMD EPYC).", "HSE06 levels in VASP, 4 runs (100 atoms): 233 to 244 s each on 16 vCPUs (AMD EPYC, Intel Xeon).", "r²SCAN optical spectrum in VASP, 4 runs (100 atoms): 527 to 1,073 s each on 16 vCPUs (AMD EPYC, Intel Xeon)."]}